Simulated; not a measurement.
{"formula": "RuSi", "space_group": "P2_13", "property": "barrier to an atom's migration", "of": {"atom": "Ru", "mechanism": "vacancy", "path": "the easiest"}, "method": {"name": "r²SCAN in a supercell, on paths from nudged elastic bands in the learned potential PET-MAD", "program": "The DFT code, with UPET 0.3.1 and ASE 3.30 for the paths"}, "notes": ["The barrier is the least energy, above the lowest form of one isolated vacancy, at which the hops that were found join into an endless path. The energy to make the vacancy, its binding to other defects, and zero-point motion are left out.", "The supercell has 64 atoms and repeats every 9.4 Å, with the crystal's lattice held. The supercell is neutral, but its vacancy may pass charge to the crystal's bands, and a real one may be charged.", "The potential's own values and the size corrections come from structures that the learned potential PET-MAD relaxed and DFT didn't. The potential was trained on r²SCAN.", "Each energy has its own size correction, for the strain between the defect and its periodic copies, which the potential finds in a cell of 256 atoms.", "For such a defect a potential can be much farther from DFT than for a simple ion in a salt.", "The search follows a limited number of forms and hops, and can miss a lower path.", "Fixed settings of the search for hops, unless a run says otherwise: BFGS relaxes the defect's forms to 0.015 eV/Å or for 150 steps, whichever comes first. A band starts with 5 to 9 images between its ends, and has springs of 1 eV/Å² and the improved tangent. FIRE moves it to 0.3 eV/Å or for 25 steps, and then, with its top image climbing and looser limits for the others, to 0.04 eV/Å or for 80 steps. A band that passes a resting place is split there. A top image that hasn't settled is then moved on its own, by BFGS. A hop is given up if its ends relax to other places, if over 0.12 eV/Å is left on its top image, or if an atom jumps over 2.2 Å between images. In a larger cell BFGS relaxes each form and saddle to 0.01 eV/Å or for 110 steps, with a saddle kept from moving along its band. Any band still running 120 minutes into the search is stopped, and so is any relaxation at 180 minutes.", "Fixed settings of DFT's correction of a hop: it takes up to 10 quasi-Newton steps, which start from the potential's force constants and move no atom over 0.2 Å. They end once the next is predicted to change the energy by under 0.02 eV, or 0.06 after the last that is allowed, and that change is added. A saddle whose first forces reach 0.15 eV/Å (rms) is also tested by a step off it, if any step is left.", "The remaining notes are on the crystal's structure and ground state.", "In an intermetallic compound, boride, carbide or silicide of a transition metal, the gap in r²SCAN can be too wide as well as too narrow."], "caution": "Some of these results are doubtful; see the notes after them.", "values": {"barrier_eV": 3.14, "path_crosses_the_crystal": "in all three directions", "hops_calculated_in_DFT": [{"between": "two Ru sites", "length_Å": 2.88, "direction": "along ⟨211⟩", "saddle_above_the_lowest_form_eV": 3.14}], "neighbours_of_the_moving_atom": {"at_the_limiting_saddle": "3 Si at 2.21 to 2.37 Å, 1 more Si at 2.66 Å and 4 Ru at 2.84 to 3.22 Å", "nearest_other_atom_there": "Si at 2.93 Å", "nearest_Si_there_had_they_not_moved": "1.78 to 2.30 Å", "nearest_Si_when_it_is_on_its_lattice_site": "7 at 2.38 to 2.70 Å"}, "size_correction_in_the_barrier_eV": 0.02, "by_the_learned_potential_alone": {"barrier_eV": 2.37, "energies_along_the_limiting_hop_without_size_correction_eV": [0.0, 0.82, 2.12, 2.34, 1.87, 0.83, 0.02], "limiting_hop_bows_by_Å": 0.4}}, "structure": {"cell": {"a": 4.705}, "sites": [["Ru", "4a", 0.1205, 0.1205, 0.1205], ["Si", "4a", 0.4123, 0.4123, 0.4123]], "relaxed_in": "r²SCAN", "starting_structure": "a calculated one from the Materials Project"}, "ground_state": {"method": "r²SCAN", "program": "dft", "energy_above_hull_meV_per_atom": 0, "magnetic_order": "none"}, "notes_on_the_results": {"notes": ["With the vacancy at rest the supercell has an empty level that is no higher than the top of the crystal's valence band, so the vacancy itself is probably charged.", "The supercell's net moment is 0.0 μB with the vacancy at rest, and 0.6 at the saddle, where the moving Ru has 0.3. Each was started from one pattern of spins, and other states of the spins or orbitals, which weren't searched, could shift the barrier.", "On the potential's vacancy and saddle, r²SCAN found forces of 0.20 eV/Å (rms). Relaxing them in r²SCAN moved atoms by up to 0.13 Å. That took 1 step for the vacancy and 2 steps for the saddle.", "In the supercell the potential has 2.34 eV for the saddle that limits its own easiest path, and on the same structures, with no atom moved, a second potential, PET-OMat, has 2.77 eV."]}, "run_times": {"this_property": ["The learned potential PET-MAD, relaxations and nudged elastic bands for a vacancy's hops (63 atoms, at least 1 path, minima and saddles relaxed again with 255 atoms): 1.9 min on 16 vCPUs (AMD EPYC).", "The learned potential PET-MAD, finite-difference Hessian to precondition DFT's steps, 2 runs (63 atoms): 1.8 min each on 4 vCPUs (AMD EPYC).", "r²SCAN single point, 2 runs (63 atoms, 4 k-points, spin-polarised): 2.5 to 2.8 min each on 4 vCPUs (AMD EPYC).", "r²SCAN single point, 4 runs (63 atoms, 4 k-points, spin-polarised): 40 to 75 s each on 16 vCPUs, summing to 3.8 min.", "Together these used 2.1 vCPU-hours."]}}